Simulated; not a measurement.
{"formula": "Sr2AgZn5", "space_group": "Cmcm", "property": "optical response and colour of a metal", "method": {"name": "r²SCAN", "program": "dft", "known_error": "In our tests on 21 metals, its reflectance near 633 nm missed the measured one by 4 percentage points in the median, but by 19 to 28 in copper, TiN and AuAl₂, and in an earlier test by 38 in VN."}, "notes": ["The spectrum is that of independent particles, without local fields or spin–orbit coupling. The free electrons' damping isn't calculated, but taken as 0.1 eV. The transitions between bands are smeared by 0.1 eV, and their lifetimes, which would smooth peaks and dips, are left out.", "A reflectance is a flat surface's at normal incidence, and the colour is that of its mirror reflection in daylight. They and ε are means over polarisations. The film is free-standing and has that mean ε, and the sunlight is AM1.5G. The sphere is far smaller than the wavelength, and a value for a range is a mean over photon energy.", "The lowest plasmon is taken as the first energy at which ε₁ rises through zero with an ε₂ under 2, or under 5 if that zero is sharp. The strongest peak of energy loss can lie far higher. Over 8 eV ε₁ often grazes zero, so the plasmon can be many eV wide, and another zero could have counted. Its energy hasn't been tested against measurement."], "structure": {"cell": {"a": 4.486, "b": 16.92, "c": 9.219}, "sites": [["Sr", "4a", 0, 0, 0], ["Sr", "4c", 0, 0.2017, 0.25], ["Ag", "4c", 0, 0.5584, 0.25], ["Zn", "4c", 0, 0.3993, 0.25], ["Zn", "8f", 0, 0.1818, 0.613], ["Zn", "8f", 0, 0.343, 0.5123]], "relaxed_in": "r²SCAN", "starting_structure": "a calculated one from the Alexandria database"}, "values": {"unscreened_plasma_energy_of_free_electrons_eV": 3.76, "least_unscreened_plasma_energy_over_polarisations_eV": 3.09, "polarisation_of_plasmon_and_onset": "along c", "lowest_plasmon_eV": 10.46, "interband_onset_eV": null, "reflectance_percent": {"450 nm": 69, "550 nm": 69, "633 nm": 72, "650 nm": 72}, "permittivity_at_633_nm": {"ε1": -13, "ε2": 15}, "interband_ε2": {"0.5 eV": 101, "0.75 eV": 74, "1 eV": 51, "1.25 eV": 35, "1.5 eV": 24, "2 eV": 14, "3 eV": 5.1, "5 eV": 3.8}, "plasmonic_quality_−ε1/ε2_at_633_nm": 0.92, "colour_CIELAB": {"L*": 87, "a*": 1, "b*": 1, "C*": 2}, "sunlight_absorbed_by_an_opaque_piece_percent": 28, "daylight_through_a_10_nm_film_percent": 30, "width_of_hyperbolic_range_eV": 0.0, "absorption_of_a_small_sphere_in_water_um2_per_um3": {"400 to 700 nm": 22, "700 to 1350 nm": 3.6}, "mean_interband_ε2_from_800_to_2500_nm": 54}, "ground_state": {"method": "r²SCAN", "program": "dft", "energy_above_hull_meV_per_atom": 36, "magnetic_order": "none"}, "notes_on_the_results": {"notes": ["The free electrons' plasma energy is 3.76 eV (4.0 along a, 3.1 along b and 4.1 along c). The plasmon is given for light polarised along c, where the crystal conducts best. With the transitions between bands, the lowest plasmon lies at 10.46 eV, where that polarisation's ε₁ rises through zero and ε₂, with the free electrons' part, is 0.74.", "For light polarised along c, the ε₂ of the transitions between bands is already over 1 at 0.3 eV, the lowest energy that is looked at, so no onset is given. A clear window, in which it stays under 1 just above the plasmon, is looked for only where the plasmon lies under 5 eV.", "At 633 nm, by axis, ε is −10 + 19i along a, −12 + 15i along b and −18 + 9.6i along c. Depending on the polarisation, it reflects 65% along a, 69% along b and 82% along c, a contrast of 17 points.", "Between 0.5 and 5 eV, a small sphere of it in water absorbs with its most prominent peak at 3.24 eV, where its cross-section for each volume is 76 μm² per μm³ and ε is −3.3 + 3.0i for the polarisation that absorbs most. By 5 eV that cross-section has risen further, to 126. The sphere's plasmon needs ε₁ near −3.5 and a small ε₂."]}, "run_times": {"this_property": ["r²SCAN single point with independent-particle optics (16 atoms, 192 k-points, 96-point k-mesh for the optics, 221 bands, k·p interpolation between the k-points): 44 s on 16 vCPUs (AMD EPYC)."]}}